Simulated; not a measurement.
{"formula": "Y2MnCrO6", "space_group": "P2_1/c", "property": "surface energy and band edges", "of": {"face": "(1 1 1)", "terminations": ["O, with 3 O at 0.13 Å beneath it as cut", "O, with 2 O at 0.10 Å, O at 0.20 Å and O at 0.52 Å beneath it as cut"]}, "method": {"name": "r²SCAN+U (U = 1.7 eV on Mn and 1 eV on Cr) on a slab, with HSE06 for the band edges that are marked so", "program": "dft", "known_error": "Magnets with a gap are untested, and on ten faces of other crystals ionisation energies were on average 0.8 eV too low in r²SCAN and 0.4 eV off in HSE06, and up to 1.7 and 1.1 too low. No slab in those tests had a U."}, "notes": ["The slab was started in the crystal's magnetic order, and no other was tried at the face.", "The moments are sizes, for each element's outermost atoms, however deep those lie. Each is within a sphere whose radius is about 0.4 of its atom's shortest bond, so a change in that bond at the face changes the value by that alone.", "The cut breaks 14.5 Y–O (2.30 to 2.63 Å), 4.8 Cr–O (1.99 Å) and 4.8 Mn–O (2.03 to 2.12 Å) bonds per nm², for the two new faces together.", "The slab's two sides differ, so its energy and stress are their means, and any pair of numbers is in the order of the terminations.", "In the slab's middle, the orbitals that have a U started from the crystal's own filling. Near its faces they went on from a thinner slab's, which had started from that too. The free atoms were slightly shaken. The outer ions' other fillings weren't searched, and one may lie lower.", "The slab is bare and stoichiometric. A learned potential (PET-OMat) chose its cut and starting positions, from which r²SCAN+U relaxed it, with its middle held. A reconstruction may have been missed.", "The remaining notes are on the crystal's structure and ground state.", "In our tests on oxides, the gap in r²SCAN with a U missed measured ones by 0.5 eV on average, and was about as often too wide as too narrow.", "r²SCAN+U can choose the wrong magnetic order, or give one to a crystal that really has none."], "caution": "Some of these results are doubtful; see the notes after them.", "values": {"mean_surface_energy_J_per_m2": 1.41, "ionisation_energy_eV": [5.49, 5.38], "electron_affinity_eV": [4.37, 4.26], "ionisation_energy_hse06_eV": [6.3, 6.21], "electron_affinity_hse06_eV": [3.77, 3.69], "mean_tensile_surface_stress_averaged_over_directions_N_per_m": 2.1, "outer_atoms_move_out_from_slab_middle_A": [{"O": -0.08}, {"O": -0.09}], "moment_within_spheres_of_topmost_atoms_μB": [{"Cr": 2.29, "Mn": 3.18}, {"Cr": 2.3, "Mn": 3.18}], "their_moment_within_spheres_in_the_crystal_μB": [{"Cr": 2.36, "Mn": 3.29}, {"Cr": 2.36, "Mn": 3.29}]}, "structure": {"cell": {"a": 5.291, "b": 5.679, "c": 9.047, "beta": 125.21}, "sites": [["Y", "4e", 0.2696, 0.0741, 0.7506], ["Mn", "2a", 0, 0, 0], ["Cr", "2d", 0.5, 0, 0.5], ["O", "4e", 0.1359, 0.0373, 0.2445], ["O", "4e", 0.2534, 0.6838, 0.0568], ["O", "4e", 0.3649, 0.1953, 0.0524]], "relaxed_in": "r²SCAN+U (U = 1.7 eV on Mn and 1 eV on Cr)", "starting_structure": "a calculated one from the Materials Project", "slab": {"atoms": 240, "thickness_A": 16.1, "surface_cell": {"a": 7.76, "b": 21.36, "gamma": 86.8}}}, "ground_state": {"method": "r²SCAN+U", "program": "dft", "energy_above_hull_meV_per_atom": 26, "magnetic_order": "antiferromagnetic"}, "notes_on_the_results": {"notes": ["In HSE06 the crystal and the slab may have their open shells in different states, so its band edges are less sure.", "The remaining notes are on the crystal's structure and ground state.", "Another structure of this formula, one from the Materials Project in space group P2_1/c too but with its atoms arranged differently, lies 17 meV per atom below the crystal."]}, "run_times": {"this_property": ["The learned potential PET-OMat, first guess at the structure, which DFT may not use (40 atoms): 13 s on 4 vCPUs (AMD EPYC).", "The learned potential PET-OMat, screening and relaxations of candidate slabs, 5 runs: from 89 s (at most 96 atoms, 1 face) to 11 min (at most 200 atoms, 9 faces) on 16 vCPUs, summing to 18 min.", "r²SCAN+U relaxation in a fixed cell, 10 runs (spin-polarised): from 77 s (40 atoms, 27 k-points, 5 steps) to 8.8 min (160 atoms, 3 k-points, cell with vacuum, 7 steps) on 16 vCPUs (AMD EPYC), summing to 39 min.", "r²SCAN+U relaxation in a fixed cell (240 atoms, 3 k-points, spin-polarised, cell with vacuum, 6 steps): 8.9 min on 32 vCPUs (AMD EPYC).", "r²SCAN+U single point, 19 runs (spin-polarised): from 45 s (40 atoms, 45 k-points) to 8.1 min (240 atoms, 3 k-points, cell with vacuum) on 16 vCPUs (AMD EPYC), summing to 61 min.", "r²SCAN+U single point, 2 runs (120 atoms, 49 k-points, spin-polarised, cell with vacuum): 18 to 48 min each on 32 vCPUs (AMD EPYC).", "r²SCAN+U single point with band energies, 5 runs (spin-polarised): from 17 s (40 atoms, 16 k-points, bands at 1 k-point) to 22 min (240 atoms, 3 k-points, bands at 11 k-points, cell with vacuum) on 16 vCPUs (AMD EPYC), summing to 46 min.", "HSE06 single point with band energies (40 atoms, 16 k-points, bands at 2 k-points, spin-polarised): 3.0 min on 16 vCPUs (AMD EPYC).", "HSE06 single point, 4 runs (spin-polarised, cell with vacuum): from 74 min (80 atoms, 4 k-points) to 6.8 h (160 atoms, 2 k-points) on 32 vCPUs, summing to 11 h.", "Together these used 430 vCPU-hours.", "These runs were for 6 cuts of its faces together."]}}